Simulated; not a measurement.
{"material": "amorphous Si₅₂Y₂₈B₂₀ oxynitride with 48% N", "nominal_atomic_percent": {"B": 8.27, "N": 28.16, "O": 30.51, "Si": 21.49, "Y": 11.57}, "how_its_cells_were_made": "The learned potential PET-MAD-S 1.6 cooled 6 melts of about 98 atoms (starting temperature 4000 to 4400 K) at 110 to 120 K/ps, with its pressure corrected to DFT's, to 45% of their starting temperature, and then to 300 K in a few ps. VASP, in r²SCAN+rVV10 without spin, then relaxed each glass's atoms and volume at 0 K. Springs kept the hot anions from pairing. So fast a quench leaves more disorder than a real glass has, and the composition may really crystallise or unmix.", "cell": "Number 6 of 6. One cell's values scatter about the glass's.", "atoms_in_the_cell": {"B": 8, "N": 28, "O": 30, "Si": 21, "Y": 12}, "structure": {"method": "A learned potential's quench, last relaxed in r²SCAN+rVV10 by our DFT code.", "cubic_cell_side_angstrom": 10.555, "positions_angstrom": {"B": [[4.63, 4.26, 4.63], [2.81, 8.43, 6.81], [5.46, 0.47, 7.0], [0.17, 5.86, 4.19], [8.98, 5.92, 6.32], [6.88, 2.23, 2.66], [6.72, 5.15, 6.91], [0.29, 10.27, 0.7]], "N": [[4.41, 5.52, 3.96], [2.93, 6.14, 1.79], [4.02, 0.18, 0.17], [0.7, 8.92, 0.8], [6.93, 0.32, 9.76], [7.5, 9.1, 1.36], [6.46, 5.16, 10.22], [0.35, 8.82, 4.24], [7.21, 6.44, 2.08], [6.88, 0.53, 6.9], [5.53, 8.56, 3.2], [8.78, 7.0, 7.39], [1.58, 5.62, 4.32], [5.18, 7.54, 0.67], [2.61, 7.45, 9.93], [6.03, 6.36, 7.2], [1.78, 7.45, 6.37], [7.53, 1.49, 1.61], [7.9, 5.09, 6.02], [1.6, 10.11, 9.06], [2.02, 4.47, 6.86], [10.11, 0.7, 5.56], [3.03, 7.87, 3.87], [8.8, 6.93, 10.42], [10.0, 5.95, 2.96], [2.36, 9.64, 6.08], [5.22, 2.65, 9.75], [10.23, 6.0, 5.59]], "O": [[8.93, 4.57, 1.07], [6.49, 3.96, 7.68], [9.8, 5.05, 8.65], [6.67, 1.68, 3.92], [3.63, 3.2, 1.35], [4.74, 0.5, 8.16], [8.04, 3.11, 9.49], [10.45, 2.53, 9.46], [1.28, 0.78, 0.84], [3.54, 3.33, 4.68], [2.49, 1.73, 6.46], [0.22, 7.73, 8.77], [9.17, 10.12, 8.06], [2.87, 0.62, 3.96], [9.37, 2.78, 7.19], [0.01, 1.13, 3.16], [7.12, 8.32, 5.66], [0.53, 3.55, 1.97], [6.87, 8.7, 8.28], [0.78, 5.58, 0.36], [9.51, 0.13, 0.55], [4.76, 0.36, 5.78], [1.1, 2.9, 4.69], [8.75, 9.81, 3.52], [2.57, 2.18, 9.61], [4.04, 8.17, 7.23], [5.82, 3.95, 5.15], [6.59, 3.59, 2.48], [3.38, 4.86, 10.01], [9.02, 3.05, 4.28]], "Si": [[6.51, 3.73, 9.34], [9.51, 6.65, 8.97], [2.48, 0.59, 10.11], [5.25, 0.86, 9.71], [2.32, 3.26, 5.79], [3.66, 3.21, 10.27], [3.13, 0.49, 5.54], [7.69, 0.05, 0.76], [7.18, 7.6, 7.12], [10.26, 2.08, 4.56], [10.15, 10.3, 4.12], [1.86, 8.49, 4.84], [1.4, 5.78, 6.06], [7.54, 10.26, 8.26], [10.47, 5.0, 1.63], [7.78, 5.8, 0.55], [2.89, 6.21, 3.44], [1.32, 8.55, 9.77], [2.35, 6.02, 0.23], [6.35, 7.97, 1.81], [9.42, 3.48, 8.64]], "Y": [[0.38, 1.13, 7.76], [6.76, 10.09, 4.23], [9.41, 8.09, 1.98], [5.08, 5.17, 1.62], [3.58, 8.64, 1.65], [7.42, 2.59, 5.92], [2.22, 2.22, 2.68], [10.23, 8.62, 6.66], [4.83, 7.09, 9.13], [5.01, 7.43, 5.09], [7.88, 4.92, 3.68], [9.52, 2.33, 0.95]]}}, "density": {"method": "The volume that VASP's r²SCAN+rVV10 gave after the learned potential's quench.", "known_error": "It was 4% from the measured density (root mean square) in 45 oxide glasses and dense films.", "g_per_cm3": 3.69}, "thermal_conductivity": {"method": "Calculated by the harmonic theory of Allen and Feldman, in r²SCAN+rVV10 without spin, by our plane-wave PAW DFT code. That relaxed the cell's atoms again at its volume, to 0.003 eV/Å, and found its force constants by perturbation theory, at 500 eV and Γ. They were interpolated to 4×4×4 wavevectors, with the long-ranged forces of the Born charges. A mode's diffusivity sums its couplings to the others by the heat flux, and we gave that sum's delta function a Gaussian's standard deviation of 1.6 meV, which is four spacings of the lower half of the modes. The modes have Bose–Einstein statistics, and the structure is frozen at every temperature. Anharmonicity, the long free paths of sound waves, any electrons' heat and a film's interfaces are left out.", "known_error": "It usually reads low, and it failed its check on films. For about 55 bulk oxide glasses at room temperature, it gave a median 0.8 of the measured value, and 0.65 to 1.1 for eight in ten. About a quarter of those were measured as diffusivities, which we multiplied by our own heat capacities. For 19 oxide and nitride films the median was 0.8 too, but that range was 0.5 to 1.6, and it predicted the changes between one laboratory's films no better than assuming none. In–Zn and In–Ga–Zn oxides read 0.45 to 0.75, and no oxide of Hf or Zr could be checked. Other temperatures are nearly unchecked, and the cold values can be much lower still, as Si₃N₄'s was at 100 K.", "at_300_k_w_per_m_k": 0.838, "along_x_y_and_z_at_300_k_w_per_m_k": [0.858, 0.978, 0.678], "by_temperature_w_per_m_k": {"100 K": 0.386, "150 K": 0.558, "200 K": 0.681, "250 K": 0.771, "300 K": 0.838, "400 K": 0.928, "500 K": 0.983, "600 K": 1.02}}, "dielectric_response": {"method": "Perturbation theory in r²SCAN+rVV10 by our DFT code, on a shifted 2×2×2 mesh, with the ions' part from the harmonic modes at Γ. One soft mode can dominate that part in a cell.", "known_error": "These weren't themselves checked against measurements. In 356 oxide cells both constants were a median 2% above those of a method in VASP, whose static constant erred by about 25% against measured oxides. That one was 1.6 to 1.8 times too high for five of nine films with much La or Zr, and only 0.4 to 0.6 of the four highest measured constants, those of Nb₂O₅, SrTa₂O₆, LaLuO₃ and a bismuth borate.", "electronic_dielectric_constant": 3.75, "static_dielectric_constant": 11.4, "mean_born_charges_e": {"B": 2.21, "N": -2.41, "O": -2.06, "Si": 3.21, "Y": 3.69}}, "run_times": ["r²SCAN+rVV10 relaxation, perturbation theory with a field and Allen–Feldman sums in our DFT code (99 atoms): 410 s on 16 vCPUs (AMD EPYC)."]}